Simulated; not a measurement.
{"formula": "BaLaCuTe3", "space_group": "Pnma", "property": "surface energy and band edges", "of": {"face": "(1 0 0)", "termination": "Te, with La at 0.83 Å and Te at 1.75 Å beneath it as cut"}, "method": {"name": "r²SCAN+rVV10 on a slab", "program": "dft"}, "notes": ["Those differ slightly, which adds to the error of any difference between the runs, and can by itself fail a check.", "The cut isn't flat, but goes round some atoms.", "The cut breaks 6.0 Ba–Te (3.50 Å), 3.0 Cu–Te (2.66 Å) and 3.0 La–Te (3.16 Å) bonds per nm², for the two new faces together.", "The slab is bare and stoichiometric. A learned potential (PET-OMat) chose its cut and starting positions, from which r²SCAN+rVV10 relaxed it, with its middle held.", "The values leave out spin–orbit coupling.", "The remaining notes are on the crystal's structure and ground state.", "r²SCAN+rVV10 puts Cu's and Ag's filled d levels too high, so such a compound's gap is typically 0.6 to 1.1 eV too narrow, and can close.", "With spin–orbit coupling a gap in r²SCAN+rVV10 is usually too narrow, so it needn't be nearer the real one than the gap without."], "caution": "Some of these results are doubtful; see the notes after them.", "values": {"surface_energy_J_per_m2": null, "ionisation_energy_eV": null, "electron_affinity_eV": null}, "structure": {"cell": {"a": 11.927, "b": 4.52, "c": 14.762}, "sites": [["Ba", "4c", 0.2247, 0.25, 0.0031], ["La", "4c", 0.4854, 0.25, 0.7601], ["Cu", "4c", 0.2602, 0.25, 0.2835], ["Te", "4c", 0.0912, 0.25, 0.3987], ["Te", "4c", 0.2402, 0.25, 0.6806], ["Te", "4c", 0.4447, 0.25, 0.3844]], "relaxed_in": "r²SCAN+rVV10", "starting_structure": "a measured one from the Crystallography Open Database", "slab": {"atoms": 24, "thickness_A": 11.9, "surface_cell": {"a": 4.52, "b": 14.76, "gamma": 90.0}}}, "ground_state": {"method": "r²SCAN+rVV10", "program": "dft", "energy_above_hull_meV_per_atom": 0, "magnetic_order": "none"}, "notes_on_the_results": {"notes": ["More than 3.5 Å below the face, neighbouring atoms move 0.9 Å against each other as the slab relaxes, so it may no longer be a piece of this crystal. So its figures are unreliable, and none is given as a value.", "The remaining notes are on the crystal's structure and ground state.", "The ground state's band edges weren't searched for again with spin–orbit coupling, so its gap with that may be too wide."], "on_the_method": {"known_error": "None applies, since it gives no value."}}, "run_times": {"this_property": ["The learned potential PET-OMat, first guess at the structure, which DFT may not use (24 atoms): 13 s on 4 vCPUs (Intel Xeon).", "The learned potential PET-OMat, screening and relaxations of candidate slabs, 3 runs (at most 128 atoms): from 93 s (1 face) to 9.4 min (14 faces) on 16 vCPUs (AMD EPYC), summing to 13 min.", "r²SCAN+rVV10 relaxation in a fixed cell, 5 runs (10 k-points, cell with vacuum): from 29 s (24 atoms, 6 steps) to 2.6 min (72 atoms, 7 steps) on 16 vCPUs (AMD EPYC), summing to 5.8 min.", "r²SCAN+rVV10 single point, 9 runs: from 14 s (24 atoms, 21 k-points, cell with vacuum) to 99 s (72 atoms, 14 k-points, cell with vacuum) on 16 vCPUs, summing to 4.8 min.", "r²SCAN+rVV10 single point (24 atoms, 56 k-points): 36 s on 4 vCPUs (AMD EPYC 9R45).", "r²SCAN+rVV10 single point with band energies (48 atoms, 21 k-points, bands at 18 k-points, cell with vacuum): 5 s on one H100 GPU.", "r²SCAN+rVV10 single point with band energies (24 atoms, 24 k-points, bands at 1 k-point): 71 s on 4 vCPUs (Intel Xeon Platinum 8259CL).", "r²SCAN+rVV10 single point with band energies (72 atoms, 14 k-points, bands at 13 k-points, cell with vacuum): 3.1 min on 16 vCPUs (Intel Xeon 6975P-C).", "HSE06 single point (24 atoms, 6 k-points): 18 s on 32 vCPUs (AMD EPYC).", "HSE06 single point (24 atoms, 6 k-points): 2.9 min on 32 vCPUs (AMD EPYC).", "HSE06 single point, 2 runs (cell with vacuum): 83 s (24 atoms, 8 k-points) and 3.5 min (48 atoms, 4 k-points) on 16 vCPUs (AMD EPYC).", "Together these used 10 vCPU-hours and 5 s of an H100.", "These runs were for 3 cuts of its faces together."]}}